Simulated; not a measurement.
{"material": "amorphous Nb₀.₈Sn₀.₂O₂.₄ on GaN", "family": "amorphous insulators on GaN and silicon carbide", "design": {"channel": "GaN", "host": "Nb", "guest": "Sn", "share": 0.2, "nitrogen": 0}, "what": "one periodic stack of amorphous Nb₀.₈Sn₀.₂O₂.₄ and GaN(0001), with two interfaces", "formula": "Ga120Nb24Sn6H18N120O81", "method": "Quenched from the melt with the learned potential PET-MAD, and partly relaxed in r²SCAN with the channel's inner planes held. The barriers use this stack's line-up, HSE06 edges for the channel, and dielectric-dependent PBE0 edges for the vibrating glass. The channel is two mirrored halves, whose backs are capped with hydrogen and face each other across a gap.", "check_against_measurements": {"summary": "Barriers for holes were compared with 18 photoemission values from three groups, mostly of simple oxides on GaN. A change of insulator within one group's values was 0.63 eV off, against 1.03 eV for predicting no change, but among the metal oxides alone it was hardly better than predicting no change. Barriers for electrons failed the same check (1.6 eV off, no better than no change), and oxynitrides, the interface's own dipole and the other properties are unchecked.", "properties": {"barrier for holes": {"bar": "missed, with an error in a change of 0.63 eV, where 0.5 was allowed and predicting no change gives 1.03", "least_change_taken_as_resolved": "0.65 eV"}}, "failed": {"barrier for electrons": "an error in a change of 1.63 eV, against a bar of 0.50 and 1.60 for predicting no change"}}, "known_limit": "Against 12 measured cases on GaN and SiC, ten of this method's conduction edges were within about 0.8 eV, as often high as low. MgO's was about 3 eV too low, and that of an oxide of Al and Ti 1.5 eV too high. So a change in the barrier for electrons between insulators was no better than predicting none.", "caveats": ["By our own rule, a cell is partly crystallised if its cations' strongest Bragg peak is over half a perfect crystal's. Glassy ones have 0.15 to 0.4 of it, and some lie between.", "The hybrid's gaps of these glasses can miss those of real films by about 2 eV either way. Silica's is 9.9 eV against a measured 8.9 (Afanas'ev and Stesmans, 2000), and MgO's barriers on GaN are 2.3 eV for holes and 0.1 for electrons, against a measured 1.2 and 2.8 (Supardan and colleagues, 2019)."], "quench_ps": 14.1, "partly_crystallised": false, "strongest_bragg_peak_of_the_cations": 0.355, "barriers_ev": {"electrons": 0.925, "holes": 1.205}, "r2scan_gap_at_one_k_point_ev": 2.389, "largest_force_left_ev_angstrom": 0.095, "structure_from_learned_potential": {"lattice_angstrom": [[9.567, 5.524, 0.0], [-9.567, 5.524, 0.0], [0.0, 0.0, 51.16]], "sites_fractional": [["Ga", 0.0051, 0.4998, 0.5489], ["Ga", 0.1725, 0.8375, 0.5484], ["Ga", 0.0029, 0.0022, 0.5483], ["Ga", 0.1731, 0.3358, 0.5485], ["Ga", 0.3401, 0.6727, 0.5476], ["Ga", 0.3358, 0.1718, 0.5487], ["Ga", 0.505, 0.5041, 0.5492], ["Ga", 0.6708, 0.8389, 0.5495], ["Ga", 0.5022, 0.0032, 0.5487], ["Ga", 0.6674, 0.3361, 0.546], ["Ga", 0.8374, 0.6741, 0.5492], ["Ga", 0.8342, 0.1681, 0.5472], ["N", 0.1678, 0.6669, 0.5362], ["N", 0.3376, 0.0061, 0.5361], ["N", 0.1677, 0.168, 0.5359], ["N", 0.3392, 0.5041, 0.5359], ["N", 0.5058, 0.8386, 0.5357], ["N", 0.5024, 0.3377, 0.5354], ["N", 0.6698, 0.6719, 0.5365], ["N", 0.8368, 0.003, 0.5357], ["N", 0.667, 0.1691, 0.5351], ["N", 0.8398, 0.5059, 0.5369], ["N", 0.0048, 0.8358, 0.5362], ["N", 0.0042, 0.3346, 0.5361], ["Ga", 0.1666, 0.6665, 0.4978], ["Ga", 0.3342, 0.0012, 0.4979], ["Ga", 0.1667, 0.1667, 0.4978], ["Ga", 0.3345, 0.5006, 0.4979], ["Ga", 0.5013, 0.8342, 0.4977], ["Ga", 0.4997, 0.3339, 0.4975], ["Ga", 0.6666, 0.6674, 0.4982], ["Ga", 0.8335, 0.9999, 0.4977], ["Ga", 0.6661, 0.1663, 0.4973], ["Ga", 0.835, 0.5016, 0.498], ["Ga", 0.0007, 0.8335, 0.4979], ["Ga", 0.0009, 0.3336, 0.4978], ["N", 0.0, 0.5, 0.4852], ["N", 0.1667, 0.8333, 0.4852], ["N", 0.0, 0.0, 0.4852], ["N", 0.1667, 0.3333, 0.4852], ["N", 0.3333, 0.6667, 0.4852], ["N", 0.3333, 0.1667, 0.4852], ["N", 0.5, 0.5, 0.4852], ["N", 0.6667, 0.8333, 0.4852], ["N", 0.5, 0.0, 0.4852], ["N", 0.6667, 0.3333, 0.4852], ["N", 0.8333, 0.6667, 0.4852], ["N", 0.8333, 0.1667, 0.4852], ["Ga", 0.0, 0.5, 0.4469], ["Ga", 0.1667, 0.8333, 0.4469], ["Ga", 0.0, 0.0, 0.4469], ["Ga", 0.1667, 0.3333, 0.4469], ["Ga", 0.3333, 0.6667, 0.4469], ["Ga", 0.3333, 0.1667, 0.4469], ["Ga", 0.5, 0.5, 0.4469], ["Ga", 0.6667, 0.8333, 0.4469], ["Ga", 0.5, 0.0, 0.4469], ["Ga", 0.6667, 0.3333, 0.4469], ["Ga", 0.8333, 0.6667, 0.4469], ["Ga", 0.8333, 0.1667, 0.4469], ["N", 0.1667, 0.6667, 0.4344], ["N", 0.3333, 1.0, 0.4344], ["N", 0.1667, 0.1667, 0.4344], ["N", 0.3333, 0.5, 0.4344], ["N", 0.5, 0.8333, 0.4344], ["N", 0.5, 0.3333, 0.4344], ["N", 0.6667, 0.6667, 0.4344], ["N", 0.8333, 1.0, 0.4344], ["N", 0.6667, 0.1667, 0.4344], ["N", 0.8333, 0.5, 0.4344], ["N", 0.0, 0.8333, 0.4344], ["N", 1.0, 0.3333, 0.4344], ["Ga", 0.1667, 0.6667, 0.3961], ["Ga", 0.3333, 1.0, 0.3961], ["Ga", 0.1667, 0.1667, 0.3961], ["Ga", 0.3333, 0.5, 0.3961], ["Ga", 0.5, 0.8333, 0.3961], ["Ga", 0.5, 0.3333, 0.3961], ["Ga", 0.6667, 0.6667, 0.3961], ["Ga", 0.8333, 1.0, 0.3961], ["Ga", 0.6667, 0.1667, 0.3961], ["Ga", 0.8333, 0.5, 0.3961], ["Ga", 0.0, 0.8333, 0.3961], ["Ga", 1.0, 0.3333, 0.3961], ["N", 0.0, 0.5, 0.3836], ["N", 0.1667, 0.8333, 0.3836], ["N", 0.0, 0.0, 0.3836], ["N", 0.1667, 0.3333, 0.3836], ["N", 0.3333, 0.6667, 0.3836], ["N", 0.3333, 0.1667, 0.3836], ["N", 0.5, 0.5, 0.3836], ["N", 0.6667, 0.8333, 0.3836], ["N", 0.5, 0.0, 0.3836], ["N", 0.6667, 0.3333, 0.3836], ["N", 0.8333, 0.6667, 0.3836], ["N", 0.8333, 0.1667, 0.3836], ["Ga", 0.0, 0.5, 0.3454], ["Ga", 0.1667, 0.8333, 0.3454], ["Ga", 0.0, 0.0, 0.3454], ["Ga", 0.1667, 0.3333, 0.3454], ["Ga", 0.3333, 0.6667, 0.3454], ["Ga", 0.3333, 0.1667, 0.3454], ["Ga", 0.5, 0.5, 0.3454], ["Ga", 0.6667, 0.8333, 0.3454], ["Ga", 0.5, 0.0, 0.3454], ["Ga", 0.6667, 0.3333, 0.3454], ["Ga", 0.8333, 0.6667, 0.3454], ["Ga", 0.8333, 0.1667, 0.3454], ["N", 0.1667, 0.6667, 0.3329], ["N", 0.3333, 1.0, 0.3329], ["N", 0.1667, 0.1667, 0.3329], ["N", 0.3333, 0.5, 0.3329], ["N", 0.5, 0.8333, 0.3329], ["N", 0.5, 0.3333, 0.3329], ["N", 0.6667, 0.6667, 0.3329], ["N", 0.8333, 1.0, 0.3329], ["N", 0.6667, 0.1667, 0.3329], ["N", 0.8333, 0.5, 0.3329], ["N", 0.0, 0.8333, 0.3329], ["N", 1.0, 0.3333, 0.3329], ["H", 0.3333, 1.0, 0.3129], ["H", 0.1667, 0.1667, 0.3129], ["H", 0.3333, 0.5, 0.3129], ["H", 0.5, 0.8333, 0.3129], ["H", 0.6667, 0.6667, 0.3129], ["H", 0.6667, 0.1667, 0.3129], ["H", 0.8333, 0.5, 0.3129], ["H", 0.0, 0.8333, 0.3129], ["H", 1.0, 0.3333, 0.3129], ["Ga", 0.9987, 0.5029, 0.9993], ["Ga", 0.168, 0.8396, 0.0007], ["Ga", 0.9989, 0.0037, 0.0014], ["Ga", 0.1616, 0.3358, 0.9984], ["Ga", 0.3286, 0.6671, 0.999], ["Ga", 0.3278, 0.1689, 0.9997], ["Ga", 0.4958, 0.4992, 0.9994], ["Ga", 0.6641, 0.834, 0.0], ["Ga", 0.499, 0.0013, 0.0009], ["Ga", 0.6635, 0.3333, 0.0008], ["Ga", 0.8341, 0.6685, 0.0016], ["Ga", 0.8289, 0.1655, 0.0007], ["N", 0.164, 0.6689, 0.0124], ["N", 0.3348, 0.0067, 0.013], ["N", 0.1637, 0.1723, 0.013], ["N", 0.3296, 0.502, 0.0119], ["N", 0.4963, 0.8308, 0.0124], ["N", 0.4977, 0.3343, 0.0124], ["N", 0.6642, 0.6661, 0.0119], ["N", 0.8288, 0.9996, 0.0134], ["N", 0.6638, 0.1683, 0.0131], ["N", 0.8323, 0.5007, 0.0126], ["N", 0.0001, 0.8348, 0.0132], ["N", 0.9958, 0.3346, 0.0117], ["Ga", 0.1666, 0.6668, 0.0505], ["Ga", 0.3339, 0.0015, 0.0508], ["Ga", 0.1666, 0.168, 0.0507], ["Ga", 0.3326, 0.5002, 0.0501], ["Ga", 0.4993, 0.8324, 0.0506], ["Ga", 0.4995, 0.3333, 0.0505], ["Ga", 0.6658, 0.6664, 0.0505], ["Ga", 0.8327, 0.9998, 0.051], ["Ga", 0.6664, 0.1668, 0.0509], ["Ga", 0.8338, 0.5, 0.0508], ["Ga", 0.0005, 0.8337, 0.0511], ["Ga", 0.0, 0.3335, 0.0502], ["N", 0.0, 0.5, 0.0633], ["N", 0.1667, 0.8333, 0.0633], ["N", 0.0, 0.0, 0.0633], ["N", 0.1667, 0.3333, 0.0633], ["N", 0.3333, 0.6667, 0.0633], ["N", 0.3333, 0.1667, 0.0633], ["N", 0.5, 0.5, 0.0633], ["N", 0.6667, 0.8333, 0.0633], ["N", 0.5, 0.0, 0.0633], ["N", 0.6667, 0.3333, 0.0633], ["N", 0.8333, 0.6667, 0.0633], ["N", 0.8333, 0.1667, 0.0633], ["Ga", 0.0, 0.5, 0.1015], ["Ga", 0.1667, 0.8333, 0.1015], ["Ga", 0.0, 0.0, 0.1015], ["Ga", 0.1667, 0.3333, 0.1015], ["Ga", 0.3333, 0.6667, 0.1015], ["Ga", 0.3333, 0.1667, 0.1015], ["Ga", 0.5, 0.5, 0.1015], ["Ga", 0.6667, 0.8333, 0.1015], ["Ga", 0.5, 0.0, 0.1015], ["Ga", 0.6667, 0.3333, 0.1015], ["Ga", 0.8333, 0.6667, 0.1015], ["Ga", 0.8333, 0.1667, 0.1015], ["N", 0.1667, 0.6667, 0.114], ["N", 0.3333, 1.0, 0.114], ["N", 0.1667, 0.1667, 0.114], ["N", 0.3333, 0.5, 0.114], ["N", 0.5, 0.8333, 0.114], ["N", 0.5, 0.3333, 0.114], ["N", 0.6667, 0.6667, 0.114], ["N", 0.8333, 1.0, 0.114], ["N", 0.6667, 0.1667, 0.114], ["N", 0.8333, 0.5, 0.114], ["N", 0.0, 0.8333, 0.114], ["N", 1.0, 0.3333, 0.114], ["Ga", 0.1667, 0.6667, 0.1523], ["Ga", 0.3333, 1.0, 0.1523], ["Ga", 0.1667, 0.1667, 0.1523], ["Ga", 0.3333, 0.5, 0.1523], ["Ga", 0.5, 0.8333, 0.1523], ["Ga", 0.5, 0.3333, 0.1523], ["Ga", 0.6667, 0.6667, 0.1523], ["Ga", 0.8333, 1.0, 0.1523], ["Ga", 0.6667, 0.1667, 0.1523], ["Ga", 0.8333, 0.5, 0.1523], ["Ga", 0.0, 0.8333, 0.1523], ["Ga", 1.0, 0.3333, 0.1523], ["N", 0.0, 0.5, 0.1648], ["N", 0.1667, 0.8333, 0.1648], ["N", 0.0, 0.0, 0.1648], ["N", 0.1667, 0.3333, 0.1648], ["N", 0.3333, 0.6667, 0.1648], ["N", 0.3333, 0.1667, 0.1648], ["N", 0.5, 0.5, 0.1648], ["N", 0.6667, 0.8333, 0.1648], ["N", 0.5, 0.0, 0.1648], ["N", 0.6667, 0.3333, 0.1648], ["N", 0.8333, 0.6667, 0.1648], ["N", 0.8333, 0.1667, 0.1648], ["Ga", 0.0, 0.5, 0.2031], ["Ga", 0.1667, 0.8333, 0.2031], ["Ga", 0.0, 0.0, 0.2031], ["Ga", 0.1667, 0.3333, 0.2031], ["Ga", 0.3333, 0.6667, 0.2031], ["Ga", 0.3333, 0.1667, 0.2031], ["Ga", 0.5, 0.5, 0.2031], ["Ga", 0.6667, 0.8333, 0.2031], ["Ga", 0.5, 0.0, 0.2031], ["Ga", 0.6667, 0.3333, 0.2031], ["Ga", 0.8333, 0.6667, 0.2031], ["Ga", 0.8333, 0.1667, 0.2031], ["N", 0.1667, 0.6667, 0.2156], ["N", 0.3333, 1.0, 0.2156], ["N", 0.1667, 0.1667, 0.2156], ["N", 0.3333, 0.5, 0.2156], ["N", 0.5, 0.8333, 0.2156], ["N", 0.5, 0.3333, 0.2156], ["N", 0.6667, 0.6667, 0.2156], ["N", 0.8333, 1.0, 0.2156], ["N", 0.6667, 0.1667, 0.2156], ["N", 0.8333, 0.5, 0.2156], ["N", 0.0, 0.8333, 0.2156], ["N", 1.0, 0.3333, 0.2156], ["H", 0.3333, 1.0, 0.2355], ["H", 0.1667, 0.1667, 0.2355], ["H", 0.3333, 0.5, 0.2355], ["H", 0.5, 0.8333, 0.2355], ["H", 0.6667, 0.6667, 0.2355], ["H", 0.6667, 0.1667, 0.2355], ["H", 0.8333, 0.5, 0.2355], ["H", 0.0, 0.8333, 0.2355], ["H", 1.0, 0.3333, 0.2355], ["O", 0.3598, 0.1892, 0.7374], ["Nb", 0.3267, 0.3394, 0.9433], ["O", 0.8417, 0.6707, 0.9643], ["O", 0.2029, 0.3591, 0.5842], ["O", 0.303, 0.9305, 0.8624], ["Nb", 0.7668, 0.0818, 0.8505], ["O", 0.4093, 0.0883, 0.7871], ["O", 0.9916, 0.5114, 0.9626], ["Sn", 0.5738, 0.4371, 0.8882], ["O", 0.9014, 0.3448, 0.7806], ["O", 0.6627, 0.8922, 0.8361], ["O", 0.3059, 0.4598, 0.6273], ["Sn", 0.2062, 0.5225, 0.6041], ["O", 0.8379, 0.425, 0.8227], ["Nb", 0.5108, 0.0604, 0.8954], ["O", 0.8112, 0.9754, 0.922], ["O", 0.1235, 0.1803, 0.9167], ["Nb", 0.4665, 0.7589, 0.8372], ["Nb", 0.8022, 0.4952, 0.9431], ["O", 0.8989, 0.0765, 0.8724], ["O", 0.5213, 0.4983, 0.5855], ["O", 0.821, 0.6891, 0.5853], ["O", 0.6646, 0.1465, 0.9189], ["Nb", 0.217, 0.0559, 0.7123], ["O", 0.5538, 0.1273, 0.8327], ["O", 0.0074, 0.9008, 0.6369], ["Nb", 0.3477, 0.0205, 0.8232], ["O", 0.2148, 0.8747, 0.9659], ["O", 0.0994, 0.9773, 0.8773], ["O", 0.696, 0.5327, 0.9205], ["O", 0.3222, 0.9733, 0.9133], ["Nb", 0.3233, 0.8509, 0.6099], ["O", 0.081, 0.9346, 0.7304], ["Nb", 0.1625, 0.8524, 0.8871], ["O", 0.7787, 0.2553, 0.8638], ["O", 0.5252, 0.3916, 0.6283], ["Sn", 0.3524, 0.3711, 0.8259], ["O", 0.6528, 0.3554, 0.7565], ["O", 0.7203, 0.6933, 0.6291], ["O", 0.9633, 0.8566, 0.9165], ["Nb", 0.867, 0.8719, 0.6104], ["O", 0.1697, 0.8753, 0.811], ["Nb", 0.664, 0.0028, 0.6087], ["O", 0.7925, 0.1374, 0.9654], ["Sn", 0.8492, 0.8442, 0.9476], ["O", 0.206, 0.8481, 0.5835], ["O", 0.534, 0.2252, 0.8808], ["O", 0.913, 0.6184, 0.7789], ["Nb", 0.3529, 0.3341, 0.61], ["O", 0.3085, 0.1954, 0.9649], ["O", 0.1814, 0.7084, 0.9203], ["O", 0.4672, 0.4781, 0.9639], ["O", 0.3409, 0.6862, 0.5832], ["O", 0.8702, 0.1783, 0.8222], ["O", 0.5298, 0.4014, 0.847], ["Nb", 0.8127, 0.3378, 0.6035], ["O", 0.9865, 0.9808, 0.5842], ["O", 0.2934, 0.9636, 0.6328], ["Nb", 0.3238, 0.8402, 0.9431], ["O", 0.5057, 0.9744, 0.9654], ["O", 0.6129, 0.3453, 0.8036], ["O", 0.162, 0.3348, 0.8119], ["O", 0.0504, 0.4422, 0.8488], ["O", 0.5054, 0.9866, 0.5848], ["Nb", 0.115, 0.7213, 0.7872], ["Nb", 0.6741, 0.0108, 0.941], ["O", 0.8149, 0.485, 0.6237], ["O", 0.0978, 0.4515, 0.8987], ["O", 0.3942, 0.3519, 0.7872], ["O", 0.1302, 0.5704, 0.8006], ["O", 0.8137, 0.989, 0.6268], ["O", 0.6809, 0.3524, 0.9644], ["O", 0.3461, 0.6839, 0.8676], ["Nb", 0.1794, 0.021, 0.6539], ["O", 0.3063, 0.4962, 0.9224], ["Nb", 0.9957, 0.0335, 0.8997], ["O", 0.7261, 0.1896, 0.6267], ["Nb", 0.4628, 0.2546, 0.7696], ["O", 0.8771, 0.4385, 0.917], ["O", 0.1396, 0.109, 0.6837], ["Nb", 0.3086, 0.5142, 0.8841], ["O", 0.495, 0.8863, 0.9214], ["O", 0.8033, 0.1745, 0.5825], ["O", 0.4335, 0.59, 0.8237], ["O", 0.7562, 0.4713, 0.8696], ["Nb", 0.0262, 0.3809, 0.8147], ["Nb", 0.6571, 0.3231, 0.8404], ["O", 0.005, 0.4612, 0.5876], ["O", 0.3389, 0.2093, 0.5836], ["Nb", 0.6817, 0.5377, 0.6107], ["O", 0.5005, 0.5712, 0.885], ["O", 0.3089, 0.1583, 0.8298], ["O", 0.3925, 0.8424, 0.8181], ["O", 0.0397, 0.6778, 0.8753], ["O", 0.2584, 0.9697, 0.6838], ["O", 0.1642, 0.3635, 0.9621], ["O", 0.2523, 0.1867, 0.6351], ["O", 0.4197, 0.3277, 0.9145], ["O", 0.2088, 0.6761, 0.6256], ["O", 0.5754, 0.9832, 0.8717], ["Sn", 0.1367, 0.5063, 0.9378], ["Sn", 0.9372, 0.4601, 0.8786], ["O", 0.6761, 0.8379, 0.9633], ["O", 0.2666, 0.3681, 0.8621], ["O", 0.212, 0.7809, 0.7594], ["O", 0.9959, 0.998, 0.9666], ["O", 0.6952, 0.8711, 0.5857], ["Nb", 0.7939, 0.4258, 0.7839], ["O", 0.5102, 0.8911, 0.6279], ["O", 0.2991, 0.6735, 0.9625], ["O", 0.683, 0.354, 0.5828]]}, "structure_after_r2scan": {"lattice_angstrom": [[9.567, 5.524, 0.0], [-9.567, 5.524, 0.0], [0.0, 0.0, 51.16]], "sites_fractional": [["Ga", 0.0033, 0.4979, 0.5491], ["Ga", 0.1711, 0.8354, 0.5485], ["Ga", 0.0011, 0.9997, 0.5484], ["Ga", 0.1711, 0.3332, 0.5484], ["Ga", 0.3385, 0.6701, 0.5476], ["Ga", 0.3343, 0.1698, 0.5486], ["Ga", 0.5031, 0.5018, 0.5493], ["Ga", 0.6691, 0.8369, 0.5494], ["Ga", 0.5006, 0.0008, 0.5487], ["Ga", 0.6658, 0.3338, 0.5462], ["Ga", 0.8354, 0.6712, 0.5493], ["Ga", 0.8325, 0.1664, 0.5474], ["N", 0.1665, 0.6649, 0.5362], ["N", 0.3363, 0.0041, 0.5361], ["N", 0.1659, 0.1656, 0.5358], ["N", 0.3374, 0.5017, 0.5359], ["N", 0.504, 0.8365, 0.5357], ["N", 0.5013, 0.336, 0.5354], ["N", 0.6684, 0.6699, 0.5365], ["N", 0.8355, 0.0015, 0.5358], ["N", 0.6655, 0.1671, 0.5352], ["N", 0.8383, 0.5035, 0.537], ["N", 0.0032, 0.8335, 0.5363], ["N", 0.0026, 0.333, 0.5362], ["Ga", 0.1664, 0.6662, 0.4979], ["Ga", 0.3342, 0.001, 0.498], ["Ga", 0.1663, 0.1664, 0.4978], ["Ga", 0.3343, 0.5003, 0.4979], ["Ga", 0.5011, 0.834, 0.4978], ["Ga", 0.4996, 0.3338, 0.4975], ["Ga", 0.6665, 0.6672, 0.4982], ["Ga", 0.8335, 0.9998, 0.4978], ["Ga", 0.6658, 0.166, 0.4974], ["Ga", 0.8349, 0.5014, 0.498], ["Ga", 0.0005, 0.8333, 0.498], ["Ga", 0.0007, 0.3334, 0.4978], ["N", 0.0, 0.5, 0.4852], ["N", 0.1667, 0.8333, 0.4852], ["N", 0.0, 0.0, 0.4852], ["N", 0.1667, 0.3333, 0.4852], ["N", 0.3333, 0.6667, 0.4852], ["N", 0.3333, 0.1667, 0.4852], ["N", 0.5, 0.5, 0.4852], ["N", 0.6667, 0.8333, 0.4852], ["N", 0.5, 0.0, 0.4852], ["N", 0.6667, 0.3333, 0.4852], ["N", 0.8333, 0.6667, 0.4852], ["N", 0.8333, 0.1667, 0.4852], ["Ga", 0.0, 0.5, 0.4469], ["Ga", 0.1667, 0.8333, 0.4469], ["Ga", 0.0, 0.0, 0.4469], ["Ga", 0.1667, 0.3333, 0.4469], ["Ga", 0.3333, 0.6667, 0.4469], ["Ga", 0.3333, 0.1667, 0.4469], ["Ga", 0.5, 0.5, 0.4469], ["Ga", 0.6667, 0.8333, 0.4469], ["Ga", 0.5, 0.0, 0.4469], ["Ga", 0.6667, 0.3333, 0.4469], ["Ga", 0.8333, 0.6667, 0.4469], ["Ga", 0.8333, 0.1667, 0.4469], ["N", 0.1667, 0.6667, 0.4344], ["N", 0.3333, 1.0, 0.4344], ["N", 0.1667, 0.1667, 0.4344], ["N", 0.3333, 0.5, 0.4344], ["N", 0.5, 0.8333, 0.4344], ["N", 0.5, 0.3333, 0.4344], ["N", 0.6667, 0.6667, 0.4344], ["N", 0.8333, 1.0, 0.4344], ["N", 0.6667, 0.1667, 0.4344], ["N", 0.8333, 0.5, 0.4344], ["N", 0.0, 0.8333, 0.4344], ["N", 1.0, 0.3333, 0.4344], ["Ga", 0.1667, 0.6667, 0.3961], ["Ga", 0.3333, 1.0, 0.3961], ["Ga", 0.1667, 0.1667, 0.3961], ["Ga", 0.3333, 0.5, 0.3961], ["Ga", 0.5, 0.8333, 0.3961], ["Ga", 0.5, 0.3333, 0.3961], ["Ga", 0.6667, 0.6667, 0.3961], ["Ga", 0.8333, 1.0, 0.3961], ["Ga", 0.6667, 0.1667, 0.3961], ["Ga", 0.8333, 0.5, 0.3961], ["Ga", 0.0, 0.8333, 0.3961], ["Ga", 1.0, 0.3333, 0.3961], ["N", 0.0, 0.5, 0.3836], ["N", 0.1667, 0.8333, 0.3836], ["N", 0.0, 0.0, 0.3836], ["N", 0.1667, 0.3333, 0.3836], ["N", 0.3333, 0.6667, 0.3836], ["N", 0.3333, 0.1667, 0.3836], ["N", 0.5, 0.5, 0.3836], ["N", 0.6667, 0.8333, 0.3836], ["N", 0.5, 0.0, 0.3836], ["N", 0.6667, 0.3333, 0.3836], ["N", 0.8333, 0.6667, 0.3836], ["N", 0.8333, 0.1667, 0.3836], ["Ga", 0.0, 0.5, 0.3454], ["Ga", 0.1667, 0.8333, 0.3454], ["Ga", 0.0, 0.0, 0.3454], ["Ga", 0.1667, 0.3333, 0.3454], ["Ga", 0.3333, 0.6667, 0.3454], ["Ga", 0.3333, 0.1667, 0.3454], ["Ga", 0.5, 0.5, 0.3454], ["Ga", 0.6667, 0.8333, 0.3454], ["Ga", 0.5, 0.0, 0.3454], ["Ga", 0.6667, 0.3333, 0.3454], ["Ga", 0.8333, 0.6667, 0.3454], ["Ga", 0.8333, 0.1667, 0.3454], ["N", 0.1667, 0.6667, 0.3329], ["N", 0.3333, 1.0, 0.3329], ["N", 0.1667, 0.1667, 0.3329], ["N", 0.3333, 0.5, 0.3329], ["N", 0.5, 0.8333, 0.3329], ["N", 0.5, 0.3333, 0.3329], ["N", 0.6667, 0.6667, 0.3329], ["N", 0.8333, 1.0, 0.3329], ["N", 0.6667, 0.1667, 0.3329], ["N", 0.8333, 0.5, 0.3329], ["N", 0.0, 0.8333, 0.3329], ["N", 1.0, 0.3333, 0.3329], ["H", 0.3333, 1.0, 0.3129], ["H", 0.1667, 0.1667, 0.3129], ["H", 0.3333, 0.5, 0.3129], ["H", 0.5, 0.8333, 0.3129], ["H", 0.6667, 0.6667, 0.3129], ["H", 0.6667, 0.1667, 0.3129], ["H", 0.8333, 0.5, 0.3129], ["H", 0.0, 0.8333, 0.3129], ["H", 1.0, 0.3333, 0.3129], ["Ga", 0.0002, 0.4998, 0.9989], ["Ga", 0.168, 0.8359, 0.0006], ["Ga", 0.9986, 0.9993, 0.0012], ["Ga", 0.162, 0.332, 0.9979], ["Ga", 0.329, 0.6635, 0.9987], ["Ga", 0.3286, 0.1657, 0.9999], ["Ga", 0.4958, 0.4951, 0.9989], ["Ga", 0.6642, 0.8307, 0.0004], ["Ga", 0.4994, 0.9981, 0.0007], ["Ga", 0.6648, 0.3302, 0.0005], ["Ga", 0.8338, 0.663, 0.0014], ["Ga", 0.8295, 0.1626, 0.0007], ["N", 0.1651, 0.6659, 0.0122], ["N", 0.3349, 0.0029, 0.0128], ["N", 0.1636, 0.1687, 0.0127], ["N", 0.3302, 0.4986, 0.0115], ["N", 0.4961, 0.8279, 0.0123], ["N", 0.499, 0.3314, 0.0123], ["N", 0.6642, 0.6622, 0.0118], ["N", 0.8295, 0.9969, 0.0134], ["N", 0.6641, 0.1648, 0.0129], ["N", 0.8335, 0.4968, 0.0125], ["N", 0.0, 0.8303, 0.0131], ["N", 0.9971, 0.3319, 0.0116], ["Ga", 0.1666, 0.6664, 0.0504], ["Ga", 0.3339, 0.001, 0.0508], ["Ga", 0.1664, 0.1677, 0.0506], ["Ga", 0.3327, 0.4998, 0.05], ["Ga", 0.4991, 0.832, 0.0505], ["Ga", 0.4998, 0.3331, 0.0504], ["Ga", 0.6658, 0.6658, 0.0504], ["Ga", 0.8328, 0.9996, 0.051], ["Ga", 0.6663, 0.1665, 0.0509], ["Ga", 0.8339, 0.4995, 0.0507], ["Ga", 0.0004, 0.8331, 0.051], ["Ga", 0.0002, 0.3333, 0.0501], ["N", 0.0, 0.5, 0.0633], ["N", 0.1667, 0.8333, 0.0633], ["N", 0.0, 0.0, 0.0633], ["N", 0.1667, 0.3333, 0.0633], ["N", 0.3333, 0.6667, 0.0633], ["N", 0.3333, 0.1667, 0.0633], ["N", 0.5, 0.5, 0.0633], ["N", 0.6667, 0.8333, 0.0633], ["N", 0.5, 0.0, 0.0633], ["N", 0.6667, 0.3333, 0.0633], ["N", 0.8333, 0.6667, 0.0633], ["N", 0.8333, 0.1667, 0.0633], ["Ga", 0.0, 0.5, 0.1015], ["Ga", 0.1667, 0.8333, 0.1015], ["Ga", 0.0, 0.0, 0.1015], ["Ga", 0.1667, 0.3333, 0.1015], ["Ga", 0.3333, 0.6667, 0.1015], ["Ga", 0.3333, 0.1667, 0.1015], ["Ga", 0.5, 0.5, 0.1015], ["Ga", 0.6667, 0.8333, 0.1015], ["Ga", 0.5, 0.0, 0.1015], ["Ga", 0.6667, 0.3333, 0.1015], ["Ga", 0.8333, 0.6667, 0.1015], ["Ga", 0.8333, 0.1667, 0.1015], ["N", 0.1667, 0.6667, 0.114], ["N", 0.3333, 1.0, 0.114], ["N", 0.1667, 0.1667, 0.114], ["N", 0.3333, 0.5, 0.114], ["N", 0.5, 0.8333, 0.114], ["N", 0.5, 0.3333, 0.114], ["N", 0.6667, 0.6667, 0.114], ["N", 0.8333, 1.0, 0.114], ["N", 0.6667, 0.1667, 0.114], ["N", 0.8333, 0.5, 0.114], ["N", 0.0, 0.8333, 0.114], ["N", 1.0, 0.3333, 0.114], ["Ga", 0.1667, 0.6667, 0.1523], ["Ga", 0.3333, 1.0, 0.1523], ["Ga", 0.1667, 0.1667, 0.1523], ["Ga", 0.3333, 0.5, 0.1523], ["Ga", 0.5, 0.8333, 0.1523], ["Ga", 0.5, 0.3333, 0.1523], ["Ga", 0.6667, 0.6667, 0.1523], ["Ga", 0.8333, 1.0, 0.1523], ["Ga", 0.6667, 0.1667, 0.1523], ["Ga", 0.8333, 0.5, 0.1523], ["Ga", 0.0, 0.8333, 0.1523], ["Ga", 1.0, 0.3333, 0.1523], ["N", 0.0, 0.5, 0.1648], ["N", 0.1667, 0.8333, 0.1648], ["N", 0.0, 0.0, 0.1648], ["N", 0.1667, 0.3333, 0.1648], ["N", 0.3333, 0.6667, 0.1648], ["N", 0.3333, 0.1667, 0.1648], ["N", 0.5, 0.5, 0.1648], ["N", 0.6667, 0.8333, 0.1648], ["N", 0.5, 0.0, 0.1648], ["N", 0.6667, 0.3333, 0.1648], ["N", 0.8333, 0.6667, 0.1648], ["N", 0.8333, 0.1667, 0.1648], ["Ga", 0.0, 0.5, 0.2031], ["Ga", 0.1667, 0.8333, 0.2031], ["Ga", 0.0, 0.0, 0.2031], ["Ga", 0.1667, 0.3333, 0.2031], ["Ga", 0.3333, 0.6667, 0.2031], ["Ga", 0.3333, 0.1667, 0.2031], ["Ga", 0.5, 0.5, 0.2031], ["Ga", 0.6667, 0.8333, 0.2031], ["Ga", 0.5, 0.0, 0.2031], ["Ga", 0.6667, 0.3333, 0.2031], ["Ga", 0.8333, 0.6667, 0.2031], ["Ga", 0.8333, 0.1667, 0.2031], ["N", 0.1667, 0.6667, 0.2156], ["N", 0.3333, 1.0, 0.2156], ["N", 0.1667, 0.1667, 0.2156], ["N", 0.3333, 0.5, 0.2156], ["N", 0.5, 0.8333, 0.2156], ["N", 0.5, 0.3333, 0.2156], ["N", 0.6667, 0.6667, 0.2156], ["N", 0.8333, 1.0, 0.2156], ["N", 0.6667, 0.1667, 0.2156], ["N", 0.8333, 0.5, 0.2156], ["N", 0.0, 0.8333, 0.2156], ["N", 1.0, 0.3333, 0.2156], ["H", 0.3333, 1.0, 0.2355], ["H", 0.1667, 0.1667, 0.2355], ["H", 0.3333, 0.5, 0.2355], ["H", 0.5, 0.8333, 0.2355], ["H", 0.6667, 0.6667, 0.2355], ["H", 0.6667, 0.1667, 0.2355], ["H", 0.8333, 0.5, 0.2355], ["H", 0.0, 0.8333, 0.2355], ["H", 1.0, 0.3333, 0.2355], ["O", 0.3499, 0.1422, 0.7378], ["Nb", 0.3282, 0.3241, 0.9429], ["O", 0.8341, 0.6536, 0.9642], ["O", 0.1966, 0.3523, 0.5842], ["O", 0.3148, 0.8956, 0.8628], ["Nb", 0.7675, 0.0411, 0.8502], ["O", 0.4001, 0.0424, 0.7871], ["O", 0.9978, 0.5051, 0.9622], ["Sn", 0.5714, 0.4033, 0.8869], ["O", 0.8971, 0.3007, 0.7796], ["O", 0.6635, 0.8534, 0.8356], ["O", 0.2962, 0.4489, 0.6276], ["Sn", 0.2031, 0.5175, 0.6042], ["O", 0.8332, 0.3803, 0.8215], ["Nb", 0.5139, 0.029, 0.8938], ["O", 0.8153, 0.9688, 0.9224], ["O", 0.1252, 0.1518, 0.9165], ["Nb", 0.4666, 0.7193, 0.8364], ["Nb", 0.807, 0.4824, 0.9425], ["O", 0.9041, 0.0386, 0.8712], ["O", 0.5165, 0.4946, 0.5854], ["O", 0.8168, 0.6817, 0.5853], ["O", 0.6706, 0.1325, 0.9171], ["Nb", 0.2041, 0.0246, 0.712], ["O", 0.5486, 0.0871, 0.8329], ["O", 0.9975, 0.8879, 0.6365], ["Nb", 0.343, 0.978, 0.8232], ["O", 0.2158, 0.8607, 0.9656], ["O", 0.1047, 0.9346, 0.8806], ["O", 0.6956, 0.5022, 0.9186], ["O", 0.3297, 0.9523, 0.9129], ["Nb", 0.3225, 0.8473, 0.6098], ["O", 0.057, 0.9129, 0.7287], ["Nb", 0.1711, 0.809, 0.8868], ["O", 0.7752, 0.2152, 0.8638], ["O", 0.517, 0.3813, 0.628], ["Sn", 0.3476, 0.3296, 0.8256], ["O", 0.6451, 0.305, 0.7557], ["O", 0.7088, 0.6862, 0.6282], ["O", 0.9386, 0.8223, 0.9171], ["Nb", 0.8594, 0.8631, 0.61], ["O", 0.1639, 0.8289, 0.8124], ["Nb", 0.6629, 1.0, 0.6089], ["O", 0.7973, 0.1322, 0.9654], ["Sn", 0.8401, 0.8283, 0.9483], ["O", 0.2039, 0.8427, 0.5834], ["O", 0.5305, 0.1942, 0.8801], ["O", 0.9058, 0.5731, 0.7785], ["Nb", 0.3415, 0.3209, 0.6106], ["O", 0.3073, 0.1808, 0.9649], ["O", 0.1905, 0.6932, 0.919], ["O", 0.4673, 0.4639, 0.9634], ["O", 0.339, 0.6794, 0.5832], ["O", 0.8652, 0.1379, 0.8215], ["O", 0.5283, 0.3642, 0.8457], ["Nb", 0.8086, 0.3346, 0.604], ["O", 0.981, 0.9742, 0.5842], ["O", 0.2944, 0.9613, 0.6327], ["Nb", 0.3333, 0.8361, 0.9436], ["O", 0.5057, 0.9695, 0.965], ["O", 0.6072, 0.2985, 0.8026], ["O", 0.1578, 0.2936, 0.8119], ["O", 0.045, 0.4008, 0.8483], ["O", 0.5022, 0.9828, 0.5848], ["Nb", 0.1054, 0.6783, 0.7876], ["Nb", 0.6837, 0.0066, 0.9405], ["O", 0.8074, 0.4785, 0.6239], ["O", 0.099, 0.4236, 0.8983], ["O", 0.3871, 0.3054, 0.7872], ["O", 0.1241, 0.5277, 0.7997], ["O", 0.8103, 0.9842, 0.6266], ["O", 0.6875, 0.3414, 0.9643], ["O", 0.3423, 0.6468, 0.8666], ["Nb", 0.1698, 0.0035, 0.6535], ["O", 0.3102, 0.4797, 0.9217], ["Nb", 0.9999, 0.0027, 0.8995], ["O", 0.72, 0.1842, 0.6268], ["Nb", 0.4566, 0.2091, 0.7695], ["O", 0.8889, 0.4262, 0.917], ["O", 0.1487, 0.101, 0.6836], ["Nb", 0.3074, 0.4796, 0.8832], ["O", 0.5041, 0.8736, 0.9217], ["O", 0.7997, 0.1712, 0.5826], ["O", 0.4296, 0.5496, 0.8229], ["O", 0.7547, 0.4336, 0.8685], ["Nb", 0.0208, 0.3391, 0.8142], ["Nb", 0.6536, 0.2823, 0.8397], ["O", 0.0013, 0.4577, 0.5877], ["O", 0.3354, 0.2034, 0.5834], ["Nb", 0.6717, 0.5289, 0.6103], ["O", 0.5012, 0.539, 0.8829], ["O", 0.3038, 0.1156, 0.83], ["O", 0.393, 0.8027, 0.8175], ["O", 0.0428, 0.64, 0.8737], ["O", 0.2263, 0.9273, 0.6828], ["O", 0.1643, 0.3511, 0.9613], ["O", 0.2383, 0.1717, 0.6341], ["O", 0.4185, 0.3066, 0.9142], ["O", 0.2075, 0.6723, 0.6253], ["O", 0.5796, 0.946, 0.8715], ["Sn", 0.1401, 0.4945, 0.9367], ["Sn", 0.9337, 0.4221, 0.8781], ["O", 0.6718, 0.8286, 0.9638], ["O", 0.2654, 0.3294, 0.8619], ["O", 0.201, 0.7442, 0.7597], ["O", 0.9922, 0.9801, 0.9666], ["O", 0.691, 0.8666, 0.5855], ["Nb", 0.7876, 0.3793, 0.7828], ["O", 0.5075, 0.8848, 0.6276], ["O", 0.3025, 0.6636, 0.9616], ["O", 0.6797, 0.3508, 0.5827]]}, "definitions": "The barrier for holes is the channel's valence edge less the insulator's, and that for electrons is the insulator's conduction edge less the channel's. By our own rule, the glass's valence edge passes over one filled level for every 20 anions, which in oxides usually puts it 0.2 to 0.7 eV under the highest, and with nitrogen can put it further. Its conduction edge passes over up to as many empty levels that are spread over fewer than ten atoms.", "run_times": ["r²SCAN and HSE06 on the channel's crystal (4 atoms): 11 s on 16 vCPUs (Intel Xeon).", "melt, quench and vibrations of the glass with PET-MAD, 6 runs (102 atoms): 1,233 to 1,827 s each on 4 vCPUs (AMD EPYC, Intel Xeon).", "r²SCAN relaxation of the glass in the DFT code, 6 runs (102 atoms): 348 to 1,288 s each on 16 vCPUs (Intel Xeon).", "levels of the glass in the DFT code, once with HSE06 and twice with dielectric-dependent PBE0, 6 runs (102 atoms): 369 to 899 s each on 16 vCPUs (Intel Xeon).", "melt and quench of the insulator on the channel with PET-MAD, 10 runs (279 atoms): 1,299 to 2,410 s each on 16 vCPUs (AMD EPYC).", "r²SCAN relaxation of the stack in the DFT code, 10 runs (369 atoms): 455 to 1,884 s each on 16 vCPUs (Intel Xeon)."]}